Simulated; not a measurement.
{"property": "adsorption energy beyond DFT", "adsorbate": "N", "adsorbate_name": "nitrogen atom", "adsorbate_formula": "N", "surface": "Ru(0001), with a full layer of H in fcc hollows", "series": ["Adsorption of single atoms on Ru(0001), with a full layer of H in fcc hollows, changing the element", "Adsorption of NHx on Ru(0001), with a full layer of H in fcc hollows, changing the number of H", "Adsorption of N on Ru(0001), changing how the surface is ended"], "definition": "The energy of the slab with one adsorbate, less those of the relaxed clean slab and the free adsorbate, so that a negative one means binding. It has no zero-point, thermal or spin–orbit term.", "slab": "The slab was cut from the bulk crystal, with 4 atomic layers. The lowest 2 are held at the bulk's places. Its cell has 64 Ru and 16 H, and one adsorbate on one side, which is 0.99 per nm².", "structures": "A value beyond DFT is from single points on r²SCAN+rVV10's lattice and structures, and not at its own minimum. The structure with the adsorbate is the lowest found in which it stays whole, from poses that learned potentials proposed. It is bonded to 3 Ru of the surface, in a hollow with no atom of the next layer beneath it. Within the slab 3 Ru–H bonds opened and 1 Ru–H bond formed.", "methods": {"RPA": "Exact exchange and the RPA's correlation on PBEsol's orbitals, with PAW, cutoffs of 570 eV for the orbitals and 200 eV for the response, and the DFT code's own corrections for that cutoff and for the mesh. It takes the whole slab, without spin, in a cell 22 Å high, with a shifted 2×2 mesh, and the free adsorbate in a box, spin-polarised, with 3 unpaired electrons. The slab has Fermi–Dirac smearing of 0.1 eV.", "the functionals": "Plane-wave PAW DFT, with a dipole correction and Gaussian smearing of 0.2 eV, extrapolated to none. r²SCAN+rVV10 relaxed the slabs at a cutoff of 570 eV with a shifted 2×2 mesh, and their energies are single points with a shifted 3×3 mesh. rev-vdW-DF2, vdW-DF2 and RPBE each relaxed the lowest structure and its references again, with no search of its own (so a looser form may be lower in it) and with the slab scaled to its own lattice, at 510 eV (570 for vdW-DF2). The free adsorbate is in a box, at Γ with 0.01 eV of smearing. The DFT code's cutoffs are the middle of a smooth edge, and its single points have its search for lower electronic states. The slab's runs have no spin, and that with the adsorbate was tested for a magnetic state."}, "known_errors": {"beyond DFT": "This sort of face and adsorbate is unchecked against measurements. Against 14 measured energies of H, O, I, CH₃, CO and NO on late transition metals, RPA erred by 0.12 eV (6%) on average, which met our marks; r²SCAN+rVV10 erred by 0.54 eV (27%) in the same cases. In tests of convergence alone, a finer mesh or a higher response cutoff moved the RPA by 0.01 eV (1%) on average.", "the functionals": "This sort of face wasn't checked against measurements. On others r²SCAN+rVV10 mostly bound small adsorbates too strongly, with mean errors of 23% for atoms, radicals and CO on bare metals, 31% for other molecules there and 41% on bare conducting compounds. Against the RPA on its own structures, on Cu, Ru, Mo and TiN, r²SCAN+rVV10 bound molecules more strongly by 0.42 eV on average (44%, in 38 cases), and atoms and radicals by 0.45 eV (12%, in 17). rev-vdW-DF2 did so by 21% and 13%. In 70 random cases, two searches that were at least as thorough as this one differed by over 0.05 eV in five (by up to 1.2 eV, or about 50%), and in a sixth only one of them found a minimum with the molecule whole. So a lower structure is missed in a few per cent or more. In 25 cases, 1.3 to 2 times the area moved the energy by 0.02 eV on average (1%), and 0.19 at most. On ten metallic faces two more held layers moved CO's and O's energies by 0.06 eV on average (2%), and by 0.13 at most."}, "notes": ["In r²SCAN+rVV10 the search also met a lower product of a reaction, so the whole adsorbate is at best metastable."], "adsorption_energy_eV": {"RPA": -3.73, "r²SCAN+rVV10": -4.06, "rev-vdW-DF2": -4.45, "vdW-DF2": -4.02, "RPBE": -3.99}, "agreement": "All the methods agree on the sign.", "structure": {"about": "In Å, from the slab's nearest atom, with z along the outward normal.", "cell_ang": [[10.788, 0.0, 0.0], [-5.394, 9.343, 0.0], [0.0, 0.0, 24.0]], "adsorbate": ["N 1.32 -0.76 1.22"], "nearest_atoms_of_the_slab": ["Ru 0.00 0.00 0.00", "Ru 2.61 0.02 -0.01", "Ru 1.29 -2.27 -0.01", "H 2.68 -3.11 0.93", "H 2.66 1.60 0.96", "H -0.06 -3.10 0.96", "H 4.03 -0.76 0.94", "H -0.05 1.60 0.95", "H -1.41 -0.76 0.95", "H 4.02 -2.32 1.63", "Ru 4.04 -2.33 0.04", "Ru 1.32 2.39 -0.10", "Ru -1.41 -2.34 -0.10", "Ru -0.03 -1.54 -2.20", "Ru 1.32 0.80 -2.20", "Ru 2.66 -1.54 -2.20"]}, "run_times": ["the RPA on PBEsol's orbitals, in the DFT code (81 atoms): 172 s on one H100.", "the RPA on PBEsol's orbitals, in the DFT code (80 atoms): 154 s on one H200.", "the RPA on PBEsol's orbitals, for the free adsorbate, in the DFT code (1 atoms): 12 s on one H200."]}